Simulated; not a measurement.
{"formula": "CsRh3S5", "space_group": "C2/m", "property": "refractive index and optical absorption", "method": {"name": "r²SCAN by independent particles, moved to HSE06's gap, without excitons, local fields, phonons or spin–orbit coupling", "program": "dft"}, "notes": ["The onsets share the error of HSE06's gap. In our tests on 13 compounds of Ru, Rh or Os without moments, to which it gave under 2.3 eV, HSE06's gap was always wider than the measured one, by 0.35 eV on average.", "Coordinates of k are in the reciprocal axes of the conventional cell."], "caution": "Some of these results are doubtful; see the notes after them.", "structure": {"cell": {"a": 19.404, "b": 3.573, "c": 12.285, "beta": 122.77}, "sites": [["Cs", "4i", 0.2464, 0, 0.3367], ["Rh", "2a", 0, 0, 0], ["Rh", "2c", 0, 0, 0.5], ["Rh", "4i", 0.3376, 0, 0.1121], ["Rh", "4i", 0.4853, 0, 0.7327], ["S", "4i", 0.0728, 0, 0.8926], ["S", "4i", 0.0837, 0, 0.4082], ["S", "4i", 0.2416, 0, 0.8904], ["S", "4i", 0.4236, 0, 0.8548], ["S", "4i", 0.4307, 0, 0.3522]], "relaxed_in": "r²SCAN", "starting_structure": "a guess, made by putting other elements into another crystal's structure, and relaxing or resizing it with learned potentials"}, "values": {"refractive_index_at_long_wavelengths": 3.46, "electronic_permittivity": 12.0, "refractive_index_at_589_nm": 4.73, "refractive_index_at_589_nm_by_polarisation": {"nearly perpendicular to the bc plane": 4.19, "at 5° from c": 4.64, "along b": 5.31}, "birefringence_at_long_wavelengths": 0.32, "birefringence_at_589_nm": 1.121, "abbe_number": null, "onset_of_direct_absorption_at_1_per_μm_eV": 1.55, "onset_above_band_gap_eV": 0.49, "onset_of_direct_absorption_at_10_per_μm_eV": 1.81, "direct_absorption_at_589_nm_per_μm": 27, "efficiency_of_an_ideal_solar_cell_0.5_μm_thick_by_direct_absorption_percent": 19.0}, "ground_state": {"method": "r²SCAN", "program": "dft", "energy_above_hull_meV_per_atom": 0, "magnetic_order": "none"}, "notes_on_the_results": {"notes": ["The shift to HSE06's gap, of 0.82 eV, is probably set by d or f levels. It would then be false for the other transitions, and this spectrum far from the real one.", "Every transition is moved up by 0.82 eV, which makes the least direct gap 1.53 eV, as in HSE06. The band gap in HSE06 is 1.07 eV, and without phonons nothing is absorbed between the two.", "The transition across r²SCAN's least direct gap, at a point near k = (0.18, 0.29, −0.55), is weak: its Kane energy 2|p|²/m is 0.02 eV, as a mean over polarisations. The first transition at that point whose mean Kane energy is 1 eV or more lies 2.09 eV higher.", "The polarisations' onsets lie close together: their spread, from where one reaches 1 per μm to where all do, is 0.08 eV.", "Up to 9 eV, the mean ε₂, smoothed by 0.1 eV, has a peak of 14 at 2.6 eV.", "Light of 589 nm lies above the direct gap, so the index there is the real part of a complex one, which we haven't tested and which can change fast with the wavelength. The mean index doesn't rise from 656 nm to 486, where it is 4.42 and 3.87, so it has no Abbe number.", "Sunlight (AM1.5G) offers 45.0 mA/cm² above the band gap of 1.07 eV, of which a film 500 nm thick on a mirror, with no reflection at its front, absorbs 27.2 by direct transitions. With only the radiative loss of a perfect absorber with that gap, a film's efficiency would be 19.0%. With so indirect a gap a real film also absorbs with a phonon's help, as silicon does, and could be far more efficient. That is as uncertain as the absorption near the edge.", "The shift exceeds the gap that it corrects, so the strength of the absorption near the edge is uncertain.", "The remaining notes are on the crystal's structure and ground state.", "In r²SCAN, a gap as narrow as this crystal's is often half the real one, or less."], "on_the_method": {"known_error": "In our test on pyrite, in which so large a shift was set by d levels, this method put the edge of absorption over 1 eV too high."}}, "run_times": {"this_property": ["HSE06 single point with band energies (18 atoms, 48 k-points, bands at 8 k-points): 78 s on 16 vCPUs (Intel Xeon).", "r²SCAN single point with independent-particle optics (18 atoms, 120 k-points, 60-point k-mesh for the optics, 190 bands, k·p interpolation between the k-points): 52 s on 16 vCPUs (Intel Xeon).", "r²SCAN single point with independent-particle optics (18 atoms, 120 k-points, 1 k-point for the optics, 56 empty bands): 19 s on 16 vCPUs (Intel Xeon).", "Together these used 40 vCPU-minutes."]}}